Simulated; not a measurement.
{"formula": "Fr3AuCl2", "space_group": "Immm", "property": "Mössbauer parameters", "of": {"nucleus": "197Au"}, "method": {"name": "r²SCAN+rVV10", "program": "dft", "known_error": "Those of linear gold(I) were 11 to 38% too small, and those of square-planar gold(III) up to 1.9 mm/s off, most of all where the measured one is near zero."}, "notes": ["Spin–orbit coupling is left out, which can move the gradients at and beside Au. In our tests it moved some heavy elements' by next to nothing, and Bi's in Bi₂Se₃ by over half.", "The line was fitted to shifts from −1.47 to +2.45 mm/s, so one outside that range may be further off.", "The remaining notes are on the crystal's structure and ground state.", "Nearly all the compounds of Fr from which the hull is built are copies of like elements' compounds, so a missing competing phase is likelier than usual.", "In our tests on compounds of Rh, Ir, Pd, Pt or Au with oxygen or a halogen, the gap in r²SCAN+rVV10 was typically 30 to 50% narrower than HSE06's, which may itself be too wide.", "With spin–orbit coupling a gap in r²SCAN+rVV10 is usually too narrow, so it needn't be nearer the real one than the gap without."], "structure": {"cell": {"a": 5.016, "b": 7.105, "c": 15.156}, "sites": [["Fr", "2a", 0, 0, 0], ["Fr", "4i", 0, 0, 0.3278], ["Au", "2d", 0.5, 0, 0.5], ["Cl", "4j", 0.5, 0, 0.1651]], "relaxed_in": "r²SCAN+rVV10", "starting_structure": "a guess, made by putting other elements into another crystal's structure, with its cell estimated from like compounds, by learned potentials and a fit to DFT's volumes"}, "values": {"sites": {"Au": {"isomer_shift_mm_per_s": null, "quadrupole_splitting_mm_per_s": 0.08, "Vzz_1e21_V_per_m2": 0.74, "asymmetry": 0.21, "Vzz_axis": "along c"}}}, "ground_state": {"method": "r²SCAN+rVV10", "program": "dft", "energy_above_hull_meV_per_atom": 70, "magnetic_order": "none"}, "notes_on_the_results": {"notes": ["The parameters are for atoms at rest. Velocities are for the γ ray of 77.3 keV. The splitting has the sign of eQVzz, for the ground level's tabulated quadrupole moment Q of +547 mb (Stone, IAEA, INDC(NDS)-0833, 2021).", "At Au the isomer shift comes out as +8.83 mm/s.", "By Löwdin's projections in the DFT code, Au's d orbitals hold 9.96 electrons, and dxy + dx²−y² − (dxz + dyz)/2 − dz² is 0.00, with z along the axis of Vzz. These counts move charge from anions to cations, so they compare only between sites with like neighbours, and to about 0.03 electron. A positive imbalance makes Vzz more positive, but uneven p orbitals, which aren't counted, often outweigh it.", "The isomer shift is against a source in Pt, from the density at the nucleus by a straight line that is fitted to the measured shifts of 12 sites. It misses those by nearly a fifth of their range, so the shift isn't given as a value."]}, "run_times": {"this_property": ["r²SCAN+rVV10 single point with electric field gradients (6 atoms, 144 k-points): 15 s on 4 vCPUs (Intel Xeon).", "r²SCAN+rVV10 single point (6 atoms, 144 k-points): 46 s on 4 vCPUs (Intel Xeon).", "Together these used 4.1 vCPU-minutes."]}}